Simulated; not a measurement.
{"formula": "Sr2Ir4AlGe3", "space_group": "P-4m2", "property": "Bader charges", "method": {"name": "r²SCAN, with Bader's analysis of the density", "program": "our DFT code", "known_error": "In our tests on over 100 crystals, our DFT code's and VASP's mean charges of an element differed by 0.01 e in the median, and by about 0.3 e at most, in perchlorates, where our DFT code's match a calculation with all the electrons."}, "notes": ["Sites are numbered by element in the order of the structure's list, and are given only where an element's atoms differ by 0.05 e or more.", "A Bader charge is not an oxidation state: in a salt it's usually smaller, and in an alloy it also counts how the atoms share the space.", "Our own script averages the atoms' charges, and gives any maximum of the density on a bond between two like atoms of a non-metal or metalloid to those atoms.", "Electrons between the atoms, as in an electride, count as an atom's unless the density has a maximum there.", "The values leave out spin–orbit coupling."], "values": {"mean_charges_e": {"Sr": 1.4, "Ir": -1.39, "Al": 1.92, "Ge": 0.27}, "charges_of_unlike_sites_e": {"Ir1": -0.82, "Ir2": -0.83, "Ir3": -1.95}, "mean_basin_volumes_Å3": {"Sr": 16.8, "Ir": 25.0, "Al": 6.9, "Ge": 15.6}}, "structure": {"cell": {"a": 4.226, "c": 10.482}, "sites": [["Sr", "2g", 0, 0.5, 0.2481], ["Ir", "1a", 0, 0, 0], ["Ir", "1b", 0.5, 0.5, 0], ["Ir", "2g", 0, 0.5, 0.6301], ["Al", "1c", 0.5, 0.5, 0.5], ["Ge", "1d", 0, 0, 0.5], ["Ge", "2g", 0, 0.5, 0.8748]], "relaxed_in": "r²SCAN", "starting_structure": "a calculated one from the Alexandria database"}, "ground_state": {"method": "r²SCAN", "program": "our DFT code", "energy_above_hull_meV_per_atom": 57, "magnetic_order": "none"}, "run_times": {"this_property": ["Our DFT code, r²SCAN single point with Bader charges (10 atoms, 486 k-points): 68 s on 4 vCPUs (Intel Xeon)."]}}